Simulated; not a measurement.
{"formula": "KCdPuBr6", "space_group": "P-31c", "property": "band gap", "method": {"name": "HSE06, without phonons or spin–orbit coupling", "program": "dft", "known_error": "We have no test on such magnets, and in our tests on four magnetic dioxides of actinides HSE06 missed the measured gap by 0.3 eV on average."}, "notes": ["The least direct gap is taken within one spin.", "Spin–orbit coupling, which is left out, splits a partly filled f shell, and may change this gap markedly.", "The remaining notes are on the crystal's structure and ground state.", "A partly filled 5f shell has several states in r²SCAN, and a calculation can end in one that is up to 0.1 eV per atom above the lowest, with another gap and another ranking of the magnetic orders.", "r²SCAN puts the filled 5f levels of plutonium too high and the empty ones too low, so the real gap may be much wider than r²SCAN's, as it was by 1.5 to 2 eV in our tests of three dioxides.", "r²SCAN+rVV10 can choose the wrong magnetic order, or give one to a crystal that really has none."], "caution": "The crystal's structure or ground state is in some doubt; see the notes after the results.", "values": {"band_gap_eV": 3.45, "gap_type": "indirect", "valence_top_at": "Γ", "conduction_bottom_at": "M", "least_direct_gap_eV": 3.5, "least_direct_gap_at": "Γ", "band_gap_with_spin_orbit_eV": null}, "structure": {"cell": {"a": 7.291, "c": 13.714}, "sites": [["K", "2b", 0, 0, 0], ["Cd", "2c", "1/3", "2/3", 0.25], ["Pu", "2d", "2/3", "1/3", 0.25], ["Br", "12i", 0.0105, 0.3716, 0.1318]], "relaxed_in": "r²SCAN+rVV10", "starting_structure": "a calculated one from the Alexandria database"}, "ground_state": {"method": "r²SCAN+rVV10", "program": "dft", "energy_above_hull_meV_per_atom": 49, "band_gap_eV": 1.09, "band_gap_with_spin_orbit_eV": 0.94, "magnetic_order": "ferromagnetic", "kind_of_order_is_decided_in_this_method": false}, "notes_on_the_results": {"notes": ["Both edges belong to the majority spin.", "HSE06 with spin–orbit coupling isn't set up here for magnets. The change that the coupling makes in r²SCAN+rVV10 would leave a gap of 3.30 eV, but what it does to this partly filled shell there needn't hold in HSE06.", "The remaining notes are on the crystal's structure and ground state.", "The ground state's moments on plutonium are the spins alone, without the orbital moments that spin–orbit coupling brings. The real moments on plutonium, and their order, may be quite different, or they may vanish.", "The magnetic order is undecided, since the lowest states are too close to rank with confidence. The spins lie 7.3 Å or more apart and hardly couple, so they would be paramagnetic at all but the lowest temperatures.", "A distortion to a lower symmetry strains the crystal by up to 0.3% and shifts atoms by up to 0.02 Å, which is averaged out in the structure that is given."]}, "run_times": {"this_property": ["HSE06 single point with band energies (18 atoms, 12 k-points, bands at 3 k-points, spin-polarised): 17 min on 16 vCPUs (Intel Xeon).", "HSE06 single point with band energies (18 atoms, 12 k-points, bands at 3 k-points, spin-polarised): 11 min on 32 vCPUs (AMD EPYC).", "PBEsol+U single point, 2 runs (18 atoms, 4 k-points, spin-polarised): 8 to 11 s each on 4 vCPUs (AMD EPYC).", "PBEsol+U search for the lowest filling of the orbitals (18 atoms, 4 k-points, spin-polarised, light settings): 1.8 min on 4 vCPUs (AMD EPYC).", "Together these used 11 vCPU-hours."]}}